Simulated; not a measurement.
{"formula": "La5CTe4", "space_group": "I4", "property": "plasma frequency and Fermi velocity", "method": {"name": "r²SCAN+rVV10", "program": "The DFT code and BoltzTraP2 26.3.1", "known_error": "In our tests on 28 metals, its plasma frequencies missed the measured ones by 13% in the median and were mostly too high, most of all in the magnets Fe and FeSn, at 1.7 and 2.6 times the measured."}, "notes": ["BoltzTraP2 interpolated the bands from 282 irreducible k-points. The sums over the Fermi surface are at 300 K, without spin–orbit coupling. The plasma frequency is Drude's, unscreened. All electrons are taken to have one mean free path λ, which isn't calculated. Correlations that make electrons heavier are left out."], "values": {"plasma_frequency_eV": 3.1, "rms_fermi_velocity_1e5_m_per_s": 4.25, "resistivity_times_mean_free_path_1e-16_ohm_m2": 22.8, "lowest_plasma_frequency_eV": 2.88, "highest_plasma_frequency_eV": 3.49, "resistivity_times_mean_free_path_along_best_axis_1e-16_ohm_m2": 19.4, "resistivity_times_mean_free_path_along_worst_axis_1e-16_ohm_m2": 25.0}, "structure": {"cell": {"a": 9.905, "c": 6.394}, "sites": [["La", "2a", 0, 0, 0], ["La", "8c", 0.0919, 0.2551, 0.4465], ["C", "2a", 0, 0, 0.4028], ["Te", "8c", 0.0858, 0.3081, 0.9481]], "relaxed_in": "r²SCAN+rVV10", "starting_structure": "a calculated one from the Alexandria database"}, "ground_state": {"method": "r²SCAN+rVV10", "program": "dft", "energy_above_hull_meV_per_atom": 57, "magnetic_order": "none"}, "notes_on_the_results": {"notes": ["The plasma frequency is 2.88 eV in the ab plane and 3.49 along c, with a root mean square of 3.10. On their own k-mesh, these sums have 0.64 states per eV and atom at the Fermi level.", "The resistivity times λ is 25.0 × 10⁻¹⁶ Ω m² in the ab plane and 19.4 along c, with a harmonic mean of 22.8."]}, "run_times": {"this_property": ["r²SCAN+rVV10 single point with band energies, 5 runs (10 atoms, 160 k-points): from 12 s (bands at 42 k-points) to 68 s (bands at 320 k-points) on 16 vCPUs (AMD EPYC), summing to 3.1 min.", "BoltzTraP2, band interpolation and Boltzmann transport, 3 runs (10 atoms, 5 bands): from 2 s (42 irreducible k-points) to 3 s (112 irreducible k-points) on 4 vCPUs (AMD EPYC), summing to 7 s.", "Together these used 51 vCPU-minutes."]}}